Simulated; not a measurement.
{"formula": "CsReO4", "space_group": "Pnma", "property": "refractive index and optical absorption", "method": {"name": "r²SCAN by independent particles, moved to HSE06's gap, without excitons, local fields, phonons or spin–orbit coupling", "program": "dft", "known_error": "In our tests on 54 crystals with direct gaps over 1.2 eV, it missed the refractive index measured below the gap by 3% on average, while Abbe numbers were about a quarter too high, and absorption near the edge was often only half the measured."}, "notes": ["If p, d or f levels of Re form a band edge, spin–orbit coupling mixes them, which can brighten a weak or forbidden transition, though not one that parity forbids.", "The onsets share the error of HSE06's gap. In our tests on 35 oxides of early transition metals to which it gave over 4 eV, HSE06's gap was always wider than the measured one, mostly an edge of absorption, by 1.0 eV on average.", "The remaining notes are on the crystal's structure and ground state.", "The gap in r²SCAN is typically 20 to 30% too narrow, by our tests."], "structure": {"cell": {"a": 5.719, "b": 6.04, "c": 14.295}, "sites": [["Cs", "4c", 0.0267, 0.25, 0.1286], ["Re", "4c", 0.4543, 0.25, 0.882], ["O", "4c", 0.1266, 0.25, 0.5187], ["O", "4c", 0.1615, 0.25, 0.9136], ["O", "8d", 0.0134, 0.0163, 0.6836]], "relaxed_in": "r²SCAN", "starting_structure": "a calculated one from the Materials Project"}, "values": {"refractive_index_at_long_wavelengths": 1.79, "electronic_permittivity": 3.19, "refractive_index_at_589_nm": 1.82, "birefringence_at_long_wavelengths": 0.005, "birefringence_at_589_nm": 0.006, "abbe_number": 35, "onset_of_direct_absorption_at_1_per_μm_eV": 6.06, "onset_above_band_gap_eV": 0.03, "onset_of_direct_absorption_at_10_per_μm_eV": 6.1, "direct_absorption_at_589_nm_per_μm": 0, "efficiency_of_an_ideal_solar_cell_0.5_μm_thick_by_direct_absorption_percent": 0.0}, "ground_state": {"method": "r²SCAN", "program": "dft", "energy_above_hull_meV_per_atom": 0, "magnetic_order": "none"}, "notes_on_the_results": {"notes": ["Every transition is moved up by 1.09 eV, which makes the least direct gap 6.06 eV, as in HSE06. The band gap in HSE06 is 6.02 eV, and without phonons nothing is absorbed between the two.", "The transition across r²SCAN's least direct gap, at Γ, is weak: its Kane energy 2|p|²/m is 0.91 eV, as a mean over polarisations (0.00 along a, 2.7 along b and 0.00 along c). That is summed over the 5 transitions within about 0.03 eV of the lowest. The first transition at that point whose mean Kane energy is 1 eV or more lies 0.16 eV higher. But absorption is strong just above that gap, so the transition across the least direct gap doesn't describe the edge.", "The polarisations' onsets lie close together: their spread, from where one reaches 1 per μm to where all do, is 0.06 eV.", "Up to 13 eV, the mean ε₂, smoothed by 0.1 eV, has 5 peaks, of which the lowest in energy and the most prominent are 10 at 6.4 eV, 4.3 at 8.5 eV, 5.6 at 10.4 eV and 4.8 at 11.8 eV."]}, "run_times": {"this_property": ["HSE06 single point with band energies (24 atoms, 12 k-points, bands at 9 k-points): 32 s on 16 vCPUs (AMD EPYC).", "r²SCAN single point with independent-particle optics (24 atoms, 40 k-points, 20-point k-mesh for the optics, 210 bands, k·p interpolation between the k-points): 2.5 min on 4 vCPUs (AMD EPYC).", "r²SCAN single point with independent-particle optics (24 atoms, 40 k-points, 1 k-point for the optics, 75 empty bands): 44 s on 4 vCPUs (AMD EPYC).", "Together these used 21 vCPU-minutes."]}}